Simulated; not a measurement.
{"formula": "MgCd5Cl12", "space_group": "C2/m", "property": "spin–orbit splittings at the band edges", "method": {"name": "r²SCAN with spin–orbit coupling", "program": "dft", "known_error": "In our tests on 11 semiconductors with no atom heavier than tellurium, r²SCAN's split-off energies were typically 5% under the measured ones (in Carrier and Wei, arXiv:cond-mat/0403409), while its gaps are usually too narrow, and its spin splittings have had only one test against measurement (Sakano et al., arXiv:1205.3005)."}, "notes": ["The bands, and so the gap, were made self-consistent with spin–orbit coupling, with no atom moved.", "The crystal has an inversion, which with time reversal keeps every level twofold, so no band's spins are split.", "Coordinates of k are in the reciprocal axes of the conventional cell.", "The remaining notes are on the crystal's structure and ground state.", "The gap of a halide in r²SCAN+rVV10 is typically 25 to 35% too narrow, by our tests."], "values": {"r²SCAN_gap_without_the_coupling_eV": 4.39, "r²SCAN_gap_with_the_coupling_eV": 4.39, "valence_top_at": "near k = (0.33, 1, 0.33)", "conduction_bottom_at": "Γ", "valence_spin_splitting_meV": 0, "valence_spin_splitting_coefficient_α_eV_Å": 0, "conduction_spin_splitting_meV": 0, "conduction_spin_splitting_coefficient_α_eV_Å": 0}, "structure": {"cell": {"a": 6.577, "b": 11.391, "c": 11.857, "beta": 79.35}, "sites": [["Mg", "2a", 0, 0, 0], ["Cd", "2d", 0, 0.5, 0.5], ["Cd", "4g", 0, 0.3333, 0], ["Cd", "4h", 0, 0.1667, 0.5], ["Cl", "4i", 0.2087, 0, 0.3753], ["Cl", "4i", 0.3595, 0, 0.8799], ["Cl", "8j", 0.1197, 0.1597, 0.1201], ["Cl", "8j", 0.2081, 0.3331, 0.3751]], "relaxed_in": "r²SCAN+rVV10", "starting_structure": "a calculated one from the Alexandria database"}, "ground_state": {"method": "r²SCAN+rVV10", "program": "dft", "energy_above_hull_meV_per_atom": 4, "magnetic_order": "none"}, "notes_on_the_results": {"notes": ["Without the coupling, neither edge is a threefold level that lies clear of the other bands, so no split-off energy is given."]}, "run_times": {"this_property": ["r²SCAN single point (18 atoms, 24 k-points): 19 s on 4 vCPUs (Intel Xeon).", "r²SCAN single point (18 atoms, 96 k-points): 12 s on 16 vCPUs (AMD EPYC).", "r²SCAN single point with band energies, 2 runs (18 atoms, 24 k-points): 14 s (bands at 43 k-points) and 17 s (bands at 67 k-points) on 16 vCPUs (Intel Xeon).", "r²SCAN+SOC single point with band energies (18 atoms, 24 k-points, with a search for the band edges over many further k-points): 30 s on 16 vCPUs (Intel Xeon).", "Together these used 21 vCPU-minutes."]}}